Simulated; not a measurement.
{"material": "amorphous SiO₂/largely crystalline HfO₂ with an oxide layer of 75% Ba and 25% V", "family": "dipole layers between amorphous silica and largely crystalline hafnia", "design": {"dopant": "V", "codopant": "Ba", "share": 75}, "added_cations_1e14_per_cm2": {"Ba": 5.44, "V": 1.81}, "method": "Learned potentials made this structure. NEP89 quenched the two films, and PET-MAD relaxed them, and then, with every mass set to 25 u, melted the middle of the stack at 5000 K, held it at 3200 K for 4.5 ps, cooled it to 1400 K in 9 ps and then to 100 K, and relaxed it. r²SCAN at 500 eV (PAW, Γ point, dipole correction) then relaxed it for up to 12 steps, towards 0.12 eV/Å. Atoms tagged 0 stayed where the potentials put them, and those tagged 2 moved as one body. The undoped stacks' and crystalline oxides' values were calculated beforehand in the DFT code, with the same PAW files. A threshold shift is the vacuum step of a blank, which is the same stack with a layer of HfO₂, less this stack's.", "check_against_measurements": "This method missed its check: for six elements, differences between mean shifts were 0.32 V off, where 0.25 was allowed and predicting no change gives 0.44. That supports a large change's direction, and not its size. The other quantities are unchecked. No measured shift was compared for Ba. No measured shift was compared for V.", "limits": "There is no silicon channel, gate metal or fixed charge, and the layer was put at the interface by hand. The potentials have no explicit long-range electrostatics. PET-MAD's energies favour large dipoles more than r²SCAN's do, so it probably exaggerates differences between layers. The slab's free faces can set its gap. The melt's height is fixed by an assumed volume for each oxide, which the added thickness mostly repeats.", "note": "This is one small glass. Its step scatters from glass to glass by 0.6 to 1.2 V, depending on the layer, so only the mean of many is a prediction. A state's shares are as the DFT code divides it among the atoms, and another division would give other shares.", "zero_of_the_shifts": "The blank only adds HfO₂ to HfO₂, which should shift nothing, yet its vacuum step lies 0.26 ± 0.05 V from that of the stack with no layer, for an unknown cause. So the zero of these shifts is unsure by about that much, and those from the blank were mostly more negative than the measured ones.", "threshold_shift_of_all_cells_V": {"mean": -1.229, "standard_error": 0.091, "cells": 128, "mean_from_the_stack_with_no_layer": -0.965}, "r2SCAN": {"vacuum_step_hafnia_less_silica_eV": -0.772, "slab_gap_eV": 3.142, "highest_filled_state_shares": {"O": 0.95, "Si": 0.0, "Hf": 0.03, "V": 0.0, "Ba": 0.02}, "lowest_empty_state_shares": {"O": 0.3, "Si": 0.0, "Hf": 0.02, "V": 0.66, "Ba": 0.01}, "threshold_shift_V": -0.458, "largest_force_left_eV_per_angstrom": 0.37, "dopants": {"Ba": {"effective_coordination_number": 5.0, "oxygen_bond_angstrom": 2.663, "share_of_its_oxygens_on_Si": 0.17, "share_of_its_oxygens_on_Hf": 0.65}, "V": {"effective_coordination_number": 3.74, "oxygen_bond_angstrom": 1.694, "share_of_its_oxygens_on_Si": 0.25, "share_of_its_oxygens_on_Hf": 0.38}}, "Si_O_Si_bridges": 45, "oxygens_on_one_Si": 6, "O_O_bonds": 0}, "structure_from_the_learned_potentials": {"cell_angstrom": [10.5, 10.5, 30.0], "elements": "O Si O O Si Si O O O O O Si O Si O Si O O Si O O O O Si Si O Si O Si O Si O O O Si Si O O Si O O O Si O Si O Si Si Si O O O Si Si O O O Si O O O O O O O Si O O O O O O O O O Hf Hf O O O O O O O O Hf O O O O O O O Hf O O O O O O Hf Hf O O O O Hf O Hf Hf O O O Hf Hf O O O O Hf O O O Hf O Hf O O O Hf Hf Hf O Hf O Hf O Hf Hf Hf Hf O O Hf O V O O O O Ba Ba Ba O O Ba V O O O Ba Ba O", "tags": "1000001100100110001011011011110010101011100100010011000011100010000010102122111222221221122212122111122111111221111212211121222222222211112211111111111111111111111", "positions_angstrom": [[8.352, 9.469, 9.718], [5.124, 1.172, 6.318], [5.323, 3.706, 8.656], [8.865, 1.651, 6.021], [7.66, 2.62, 6.54], [10.136, 1.412, 6.991], [2.411, 8.07, 17.017], [4.584, 0.983, 12.597], [8.237, 4.099, 6.287], [4.528, 6.225, 8.662], [10.174, 9.392, 11.863], [8.641, 9.618, 8.148], [7.549, 8.554, 5.296], [3.192, 1.259, 11.809], [2.868, 2.837, 12.015], [0.167, 6.698, 8.682], [8.772, 8.165, 7.446], [3.753, 8.69, 9.123], [2.882, 9.985, 9.451], [9.89, 0.076, 7.869], [8.943, 3.308, 10.357], [0.209, 4.772, 14.106], [0.75, 8.021, 7.886], [9.788, 7.834, 11.571], [0.708, 10.447, 11.21], [2.434, 0.303, 8.182], [7.235, 8.776, 10.681], [8.146, 7.758, 11.597], [2.235, 4.082, 11.14], [3.383, 4.502, 10.109], [5.025, 7.752, 8.706], [9.002, 6.321, 5.478], [6.053, 1.87, 10.424], [10.246, 2.674, 8.02], [2.898, 6.932, 15.874], [6.013, 2.256, 8.853], [7.066, 1.709, 12.819], [3.163, 4.462, 7.259], [10.236, 2.679, 9.728], [1.907, 5.284, 12.204], [6.435, 9.93, 11.46], [3.552, 1.296, 5.938], [1.809, 5.321, 6.956], [3.536, 0.676, 10.349], [9.44, 5.14, 6.506], [1.423, 5.681, 8.509], [2.34, 0.419, 6.572], [1.05, 5.979, 13.418], [8.935, 7.883, 5.837], [7.305, 10.165, 7.423], [1.594, 9.476, 10.266], [4.306, 7.76, 15.489], [4.047, 4.688, 8.651], [1.264, 8.144, 6.337], [5.156, 1.198, 7.956], [0.493, 4.634, 6.236], [6.189, 7.884, 9.834], [6.089, 0.981, 11.824], [0.062, 1.17, 10.392], [9.471, 5.82, 7.983], [0.996, 1.225, 6.166], [10.416, 8.448, 5.433], [10.395, 6.953, 12.784], [2.024, 6.709, 6.09], [6.22, 2.295, 5.828], [6.49, 9.203, 6.375], [7.465, 2.416, 8.144], [5.609, 8.139, 7.231], [10.29, 7.144, 10.185], [2.268, 9.375, 6.049], [1.011, 3.554, 10.268], [5.518, 10.246, 5.64], [4.415, 5.006, 24.654], [6.957, 6.448, 15.48], [6.9, 10.255, 22.886], [8.375, 3.256, 24.273], [1.657, 8.417, 19.365], [3.093, 1.326, 20.798], [5.039, 7.547, 18.763], [1.65, 3.252, 22.887], [4.417, 8.504, 24.65], [6.897, 3.257, 22.89], [9.622, 3.264, 22.686], [4.418, 1.505, 24.651], [1.487, 1.42, 17.363], [5.785, 5.006, 23.181], [4.375, 10.258, 22.694], [5.313, 2.785, 18.788], [10.384, 2.674, 18.912], [1.65, 6.752, 22.89], [1.975, 1.5, 24.701], [9.67, 1.508, 24.639], [5.028, 5.028, 20.838], [0.536, 5.003, 23.172], [0.043, 7.284, 18.764], [7.229, 8.507, 24.702], [1.974, 5.0, 24.702], [7.926, 1.923, 17.485], [0.338, 8.491, 20.999], [5.608, 1.464, 21.039], [4.25, 10.239, 20.585], [0.539, 8.502, 23.17], [4.371, 6.758, 22.695], [5.515, 10.269, 18.923], [6.446, 8.746, 16.917], [8.292, 1.381, 20.783], [4.296, 3.103, 20.464], [3.102, 5.456, 16.378], [6.851, 8.573, 19.333], [0.54, 1.502, 23.169], [7.23, 1.505, 24.7], [8.064, 3.749, 14.691], [5.628, 8.525, 21.04], [9.43, 10.239, 20.557], [1.633, 1.525, 19.38], [1.975, 8.504, 24.701], [2.579, 3.347, 19.493], [6.899, 6.755, 22.891], [1.652, 10.253, 22.884], [9.399, 3.156, 20.577], [9.401, 5.182, 16.594], [7.715, 3.565, 19.7], [9.668, 5.008, 24.646], [6.934, 1.609, 19.236], [9.67, 8.504, 24.642], [8.376, 6.754, 24.274], [4.37, 3.261, 22.696], [9.622, 6.756, 22.685], [7.228, 5.005, 24.704], [3.12, 3.251, 24.28], [8.376, 10.254, 24.271], [5.787, 1.505, 23.179], [9.626, 10.256, 22.685], [3.122, 10.252, 24.277], [10.233, 5.053, 20.827], [9.449, 6.92, 20.417], [8.114, 10.166, 18.897], [4.207, 6.897, 20.516], [3.122, 6.752, 24.28], [5.788, 8.506, 23.179], [4.27, 9.288, 17.386], [3.039, 8.621, 20.914], [2.517, 6.588, 19.573], [9.852, 1.16, 17.356], [9.441, 10.357, 16.015], [9.559, 4.092, 15.332], [1.89, 6.867, 14.506], [0.263, 10.297, 18.978], [4.371, 0.198, 16.117], [7.903, 6.849, 19.028], [7.001, 0.805, 15.275], [7.656, 4.133, 12.116], [1.238, 4.902, 18.089], [1.811, 0.521, 12.344], [2.953, 10.026, 18.822], [2.505, 1.641, 15.258], [6.124, 7.871, 15.413], [0.344, 1.455, 21.073], [6.732, 8.814, 14.221], [8.269, 8.562, 20.873], [6.61, 4.885, 17.793], [9.335, 7.94, 16.584], [10.28, 2.654, 15.891]]}, "structure_after_r2SCAN": {"cell_angstrom": [10.5, 10.5, 30.0], "elements": "O Si O O Si Si O O O O O Si O Si O Si O O Si O O O O Si Si O Si O Si O Si O O O Si Si O O Si O O O Si O Si O Si Si Si O O O Si Si O O O Si O O O O O O O Si O O O O O O O O O Hf Hf O O O O O O O O Hf O O O O O O O Hf O O O O O O Hf Hf O O O O Hf O Hf Hf O O O Hf Hf O O O O Hf O O O Hf O Hf O O O Hf Hf Hf O Hf O Hf O Hf Hf Hf Hf O O Hf O V O O O O Ba Ba Ba O O Ba V O O O Ba Ba O", "tags": "1000001100100110001011011011110010101011100100010011000011100010000010102122111222221221122212122111122111111221111212211121222222222211112211111111111111111111111", "positions_angstrom": [[8.341, 9.475, 9.712], [5.124, 1.172, 6.318], [5.323, 3.706, 8.656], [8.865, 1.651, 6.021], [7.66, 2.62, 6.54], [10.136, 1.412, 6.991], [2.683, 7.156, 16.838], [4.563, 0.9, 12.613], [8.237, 4.099, 6.287], [4.528, 6.225, 8.662], [10.162, 9.345, 11.88], [8.641, 9.618, 8.148], [7.549, 8.554, 5.296], [3.165, 1.195, 11.832], [2.937, 2.788, 11.973], [0.167, 6.698, 8.682], [8.772, 8.165, 7.446], [3.753, 8.69, 9.123], [2.858, 9.966, 9.453], [9.89, 0.076, 7.869], [9.02, 3.309, 10.422], [-0.152, 4.484, 13.726], [0.75, 8.021, 7.886], [9.801, 7.785, 11.574], [0.674, 10.411, 11.201], [2.434, 0.303, 8.182], [7.245, 8.744, 10.67], [8.171, 7.719, 11.544], [2.256, 3.956, 11.065], [3.407, 4.5, 10.106], [5.025, 7.752, 8.706], [9.002, 6.321, 5.478], [6.032, 1.808, 10.406], [10.246, 2.674, 8.02], [3.027, 6.099, 15.605], [6.013, 2.256, 8.853], [7.044, 1.592, 12.817], [3.163, 4.462, 7.259], [10.235, 2.624, 9.726], [1.789, 5.144, 12.064], [6.434, 9.869, 11.487], [3.552, 1.296, 5.938], [1.809, 5.321, 6.956], [3.54, 0.61, 10.374], [9.44, 5.14, 6.506], [1.423, 5.681, 8.509], [2.34, 0.419, 6.572], [0.873, 5.665, 13.273], [8.935, 7.883, 5.837], [7.305, 10.165, 7.423], [1.554, 9.451, 10.235], [4.423, 6.904, 15.159], [4.047, 4.688, 8.651], [1.264, 8.144, 6.337], [5.156, 1.198, 7.956], [0.493, 4.634, 6.236], [6.193, 7.877, 9.814], [6.05, 0.926, 11.804], [-0.018, 1.101, 10.376], [9.471, 5.82, 7.983], [0.996, 1.225, 6.166], [10.416, 8.448, 5.433], [10.382, 6.87, 12.784], [2.024, 6.709, 6.09], [6.22, 2.295, 5.828], [6.49, 9.203, 6.375], [7.465, 2.416, 8.144], [5.609, 8.139, 7.231], [10.322, 7.128, 10.188], [2.268, 9.375, 6.049], [1.126, 3.352, 10.137], [5.518, 10.246, 5.64], [4.728, 4.038, 24.207], [7.011, 5.506, 14.678], [7.212, 9.287, 22.439], [8.687, 2.288, 23.826], [1.989, 7.469, 18.941], [3.411, 0.432, 20.39], [5.355, 6.576, 18.334], [1.962, 2.284, 22.44], [4.73, 7.536, 24.204], [7.209, 2.289, 22.444], [9.934, 2.296, 22.239], [4.73, 0.537, 24.204], [1.904, 0.538, 16.871], [6.097, 4.038, 22.734], [4.687, 9.29, 22.247], [5.657, 1.775, 18.22], [10.746, 1.734, 18.476], [1.962, 5.784, 22.443], [2.288, 0.532, 24.254], [9.982, 0.54, 24.192], [5.337, 4.049, 20.345], [0.849, 4.035, 22.726], [0.34, 6.36, 18.384], [7.542, 7.539, 24.255], [2.287, 4.032, 24.256], [8.344, 0.935, 17.05], [0.652, 7.56, 20.567], [5.939, 0.521, 20.553], [4.556, 9.315, 20.176], [0.852, 7.534, 22.723], [4.684, 5.79, 22.248], [5.849, 9.278, 18.518], [6.778, 7.712, 16.42], [8.619, 0.382, 20.304], [4.663, 2.125, 19.953], [3.24, 4.545, 15.88], [7.17, 7.564, 18.973], [0.852, 0.534, 22.723], [7.543, 0.537, 24.254], [8.2, 2.955, 14.795], [5.924, 7.563, 20.62], [9.765, 9.259, 20.085], [1.979, 0.533, 18.933], [2.288, 7.536, 24.254], [3.042, 2.312, 18.792], [7.211, 5.787, 22.444], [1.965, 9.285, 22.438], [9.717, 2.16, 20.139], [9.625, 4.478, 16.428], [8.036, 2.564, 19.255], [9.981, 4.04, 24.2], [7.3, 0.592, 18.74], [9.982, 7.536, 24.195], [8.688, 5.786, 23.827], [4.682, 2.293, 22.249], [9.935, 5.789, 22.238], [7.54, 4.037, 24.257], [3.433, 2.284, 23.833], [8.688, 9.286, 23.824], [6.099, 0.537, 22.732], [9.938, 9.288, 22.238], [3.434, 9.284, 23.83], [10.556, 4.07, 20.373], [9.764, 5.959, 20.036], [8.403, 9.106, 18.468], [4.518, 5.929, 20.083], [3.434, 5.784, 23.833], [6.1, 7.538, 22.732], [4.617, 8.416, 17.017], [3.364, 7.676, 20.466], [2.808, 5.605, 19.206], [10.356, 0.433, 16.73], [9.81, 9.587, 15.476], [9.727, 3.46, 15.106], [1.768, 6.251, 14.499], [0.572, 9.368, 18.454], [4.884, -0.606, 15.882], [8.201, 5.845, 18.703], [7.406, -0.132, 14.793], [7.676, 4.008, 12.284], [1.439, 3.993, 17.79], [1.766, 0.499, 12.304], [3.263, 9.167, 18.44], [3.748, 1.671, 15.782], [6.24, 6.96, 14.923], [0.664, 0.472, 20.61], [6.592, 7.997, 13.726], [8.586, 7.599, 20.495], [7.041, 3.971, 17.4], [9.674, 7.256, 16.295], [10.716, 2.122, 15.505]]}, "run_times": ["melt and quench of 2 cells with the learned potential PET-MAD, 64 runs (163 atoms): 2,195 to 5,053 s each on 4 vCPUs (AMD EPYC, Intel Xeon).", "r²SCAN relaxation, 128 runs (163 atoms): 127 to 901 s each on 16 vCPUs (AMD EPYC, Intel Xeon).", "HSE06 single point, 4 runs (163 atoms): 440 to 866 s each on 16 vCPUs (AMD EPYC, Intel Xeon)."]}